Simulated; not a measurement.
{"film": "amorphous In–Ga–Zn oxide (In:Ga:Zn = 4:2:3)", "defect": "an oxygen vacancy", "method": "Plane-wave PAW DFT in VASP 6.6.1, with the potentials In_d, Ga_d_GW, Zn, O and H, at 450 eV, in a periodic amorphous cell of about 72 metal atoms, made self-consistent at the one k-point (¼, ¼, ¼). Each run begins with a rough one in PBEsol, which in a charged cell gives a BRMIX warning, as it starts from neutral atoms. Every run is a single point at a structure that r²SCAN relaxed in our DFT code, in a cell that a learned potential had quenched. A defect's structure is a minimum from a search about one site. It needn't be the lowest there, nor its charge the stable one. The cell has one defect for about 100 O, and a uniform background cancels any charge. Its O are matched to the perfect film's by the least movement, which also names any vacant site, and a distance from the defect is from the nearest of that site and its H. r²SCAN and LAK are meta-GGAs, and HSE06 is a screened hybrid. A quadrupole coupling, as NMR sees it, is C_Q = eQV_zz/h, where V_zz is the largest principal value in size of the electric field gradient at the nucleus, with the atoms at rest and no spin. η is that tensor's asymmetry, from 0 to 1, and near 1 the sign of C_Q means little. Q is 2.85783 for ²H, −25.58 for ¹⁷O, 772 for ¹¹⁵In, 107 for ⁷¹Ga and 122 for ⁶⁷Zn, in mb (Pyykkö, Mol. Phys. 116, 1328, 2018), the last good to 8%. The cores are frozen, so their polarisation is left out. The atoms described are any H, any hydroxyl's O, the nearest metal to any H on metal and, where electrons are trapped, the nearby metal or pair of metals whose spheres gain most s electrons in r²SCAN. Beside an H, those must also match the metals that hold the electrons in our DFT code. If that leaves no O or no metal, the most changed one is added, which is that within 4 Å whose 1s level the defect moves most, up or down. In, Ga and Zn count as bonded to O within 2.65, 2.35 and 2.5 Å, and to H within 2.45, 2.2 and 2.25, and H to O within 1.3.", "film's_making": "The film is modelled by 6 cubic, periodic and stoichiometric cells of 168 atoms, with no surface and no hydrogen of their own. A learned potential cooled each from a melt, at 10 K/ps from 1,900 to 700 K, at no pressure. 2 more of this film's cells were dropped for beginning to crystallise. r²SCAN relaxed the cells to zero pressure, though a cube keeps a shear stress of about 1 GPa, and aged them: it put a vacancy (neutral, and +2) or a proton at each O, or a hydride beside each metal atom, relaxed, undid that and relaxed again, and kept any form that was over 0.04 eV lower with no O–O or metal–metal bond. A wider search can still find lower ones. A sputtered or ALD film isn't made so, and its structure may differ.", "known_errors": "Against PySCF's r²SCAN with all electrons in 11 small molecules, the gradients at In, Ga and Zn were on average 10 to 12% too small with the usual potentials, and 2 to 4% with semicore ones, which free the next s and p shells. With either they were about 4% too small at O, and 3% too large at H. In four cells of amorphous InGaZnO₄, semicore potentials raised In's by 10%, Ga's by 9% and Zn's by 4%. No value here is corrected for that. In five defects' cells with the usual potentials, a cutoff of 600 eV or four k-points moved an element's in r²SCAN by under 1% on average. No larger cell was tried, and no second code has repeated a film.", "lab_check": "Against seven measured couplings of Zn, Ga and O in crystalline oxides and hydroxides, r²SCAN's median miss was 20%, which misses our bar of 15%, LAK's 20% and HSE06's 18%. r²SCAN's were 20 to 26% too small at three Ga, 43% at the one Zn, and up to 17% too large at three O. With semicore potentials, which we tried afterwards, its median miss was 18%. We found none at In or H, or in a film.", "series": "Quadrupole couplings: oxygen vacancies in amorphous In–Ga–Zn oxide (In:Ga:Zn = 4:2:3)", "cell": {"name": "cell 6, site 152", "atoms_with_no_defect": "In32 Ga16 Zn24 O96", "side_Å": 13.03, "film's_density_g/cm³": 6.04}, "charge": "0", "metals_about_the_vacant_site_in_the_perfect_film": "InGaZn2", "atoms_within_4_Å_of_the_defect_or_described_below,_by_their_numbers_in_this_cell,_xyz_in_Å": "the vacant site: 0.00 0.00 0.00; Ga 45: 0.15 -0.96 -1.13; Zn 59: -1.24 1.04 -0.58; Zn 56: -0.08 -1.48 1.49; In 26: 1.44 1.60 1.07; O 77: 0.25 0.43 2.46; O 140: -0.58 2.39 0.71; O 153: -0.60 -2.60 -0.20; O 146: 1.85 -1.49 -1.56; O 88: 1.89 -1.56 1.63; O 110: 2.31 1.70 -0.76; O 122: -0.95 -1.25 -2.65; O 141: -2.93 0.36 -1.17; Zn 70: 2.97 -1.75 0.03; O 98: -1.31 1.90 -2.74; O 139: -3.26 -0.67 1.64; In 1: -1.18 1.82 3.04; O 126: -1.11 -2.45 2.77; O 158: 3.10 0.90 2.23", "about_this_form": ["In r²SCAN this form's highest filled level lies 0.3 to 0.7 eV under the conduction edge. "], "nuclei": [{"nucleus": "¹⁷O of atom 77", "is": "the most changed O within 4 Å", "neighbours_(and_how_many_O_each_metal_has)": "In at 2.08 Å (5 O), Zn at 2.17 Å (4 O), In at 2.17 Å (5 O), In at 2.23 Å (6 O)", "from_the_defect_Å": 2.51, "in_the_perfect_film": "In at 2.06 Å (5 O), In at 2.17 Å (6 O), Zn at 2.17 Å (5 O), In at 2.18 Å (6 O)", "moved_from_there_Å": 0.24, "in_the_perfect_film_in_r²SCAN": {"C_Q_MHz": -3.07, "η": 0.89}, "C_Q_MHz": {"r²SCAN": -2.15, "LAK": 2.04, "HSE06": -2.33}, "η": {"r²SCAN": 1.0, "LAK": 0.93, "HSE06": 0.96}}, {"nucleus": "⁷¹Ga of atom 45", "is": "a metal with a share of the trapped electrons", "neighbours": "O at 1.84, 1.90 and 2.02 Å; nearest metal Zn at 2.50 Å", "from_the_defect_Å": 1.49, "in_the_perfect_film": "O at 1.79, 1.82, 1.84 and 1.89 Å; nearest metal Zn at 2.81 Å", "moved_from_there_Å": 0.38, "s_electrons_gained_in_r²SCAN": 0.11, "in_the_perfect_film_in_r²SCAN": {"C_Q_MHz": 16.4, "η": 0.52}, "C_Q_MHz": {"r²SCAN": 24.3, "LAK": 25.2, "HSE06": 25.5}, "η": {"r²SCAN": 0.86, "LAK": 0.9, "HSE06": 0.89}}, {"nucleus": "⁶⁷Zn of atom 59", "is": "a metal with a share of the trapped electrons", "neighbours": "O at 1.91, 1.98 and 2.33 Å; nearest metal Ga at 2.50 Å", "from_the_defect_Å": 1.72, "in_the_perfect_film": "O at 1.87, 1.96, 1.97 and 2.35 Å; nearest metal In at 3.12 Å", "moved_from_there_Å": 0.32, "s_electrons_gained_in_r²SCAN": 0.05, "in_the_perfect_film_in_r²SCAN": {"C_Q_MHz": -33.5, "η": 0.99}, "C_Q_MHz": {"r²SCAN": 28.7, "LAK": 29.7, "HSE06": 30.0}, "η": {"r²SCAN": 0.99, "LAK": 0.92, "HSE06": 0.94}}], "other_atoms_within_4_Å": {"columns": "the atom (and its neighbours), its distance from the defect in Å, C_Q in MHz in the perfect film in r²SCAN, the same here in r²SCAN, LAK and HSE06, and η here in r²SCAN", "rows": ["Zn 56 (4 O, was 5 O) 2.10 -25.6 -21.2 -21.5 -21.6 0.85", "In 26 (5 O, was 6 O) 2.40 238 268 264 280 0.55", "O 140 (In3Zn) 2.56 2.62 2.96 2.74 3.06 0.65", "O 153 (InGa2Zn) 2.67 -3.33 4.05 3.76 4.20 0.94", "O 146 (InGaZn) 2.85 5.86 5.80 5.28 6.09 0.54", "O 88 (InZn3) 2.94 2.16 2.12 2.04 2.16 0.33", "O 110 (In2Zn) 2.97 5.51 5.24 4.90 5.44 0.50", "O 122 (In2GaZn) 3.08 -3.31 2.26 2.16 2.36 0.90", "O 141 (In2Zn) 3.17 4.67 4.36 3.95 4.68 0.58", "Zn 70 (4 O) 3.45 -6.1 6.8 7.0 7.2 0.35", "O 98 (In3Zn) 3.58 -2.23 -2.19 -2.06 -2.35 0.73", "O 139 (In2Ga) 3.71 -3.62 -3.73 -3.46 -3.93 0.66", "In 1 (5 O) 3.74 157 168 166 177 0.62", "O 126 (In2Zn) 3.86 6.05 5.85 5.42 6.11 0.48", "O 158 (In4) 3.93 2.19 2.43 2.25 2.60 0.22"]}, "run_times": ["r²SCAN ground state, with core levels and field gradients, in VASP, 2 runs (167 to 168 atoms): 496 to 868 s each on 16 vCPUs (AMD EPYC).", "LAK ground state, with core levels and field gradients, in VASP (167 atoms): 1,176 s on 16 vCPUs (AMD EPYC).", "HSE06 ground state, with core levels and field gradients, in VASP (167 atoms): 3,158 s on 16 vCPUs (Intel Xeon)."]}